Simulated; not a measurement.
{"formula": "ScFe2Ga2C", "space_group": "P4/mmm", "property": "magnetic moments under pressure", "method": {"name": "r²SCAN, from cells of slightly less and more volume with the shape and atoms relaxed, at 0 K", "program": "dft", "known_error": "In our tests of r²SCAN on three strongly magnetic metals, the net moment's fall with pressure was within 12% of the measured one in two of them, but three times too small in YFe₂, and in 29 crystals whose d ln m/d ln V was 1 or more, another meta-GGA found no magnetic order in half, and typically differed by a factor of two in the rest."}, "notes": ["The remaining notes are on the crystal's structure and ground state.", "r²SCAN puts the magnetic metals Cr, Fe and Co too low in energy beside many of their compounds, so one that has been made can seem unstable, most of all where that element is among its competing phases.", "r²SCAN can give a metal moments that are too large, or that the real one lacks, and can choose the wrong order."], "caution": "The crystal's structure or ground state is in some doubt; see the notes after the results.", "values": {"log_moment_slope_with_log_volume": 1.89, "hydrostatic_bulk_modulus_GPa": 124}, "structure": {"cell": {"a": 3.85, "c": 5.395}, "sites": [["Sc", "1a", 0, 0, 0], ["Fe", "2e", 0, 0.5, 0.5], ["Ga", "2h", 0.5, 0.5, 0.2169], ["C", "1b", 0, 0, 0.5]], "relaxed_in": "r²SCAN", "starting_structure": "a calculated one from the Alexandria database"}, "ground_state": {"method": "r²SCAN", "program": "dft", "energy_above_hull_meV_per_atom": 140, "magnetic_order": "antiferromagnetic"}, "notes_on_the_results": {"notes": ["With 2% less and more volume (steps of 0.02 in ln V), and the shape and atoms relaxed, in the same magnetic order, the pressure changes by +2.57 and −2.37 GPa, which is a bulk modulus of 124 GPa. Each 1% of volume changes a by 0.25% and c by 0.50%.", "The integral of the spin density's size, which is 0.80 μB per atom, changes by −3.95% when squeezed and by +3.60% when stretched, so d ln m/d ln V is 1.89.", "The remaining notes are on the crystal's structure and ground state.", "In its magnetic order, a distortion strains the crystal by up to 1.1%, which is averaged out in the structure that is given."]}, "run_times": {"this_property": ["r²SCAN relaxation in a fixed cell, 6 runs (12 atoms, 600 k-points, spin-polarised): from 33 s to 77 s (both of those: 3 steps) on 16 vCPUs (Intel Xeon), summing to 5.0 min."]}}